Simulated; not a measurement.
{"material": "R-3m Bi₃Se₄(0001) on P6₃/mmc Nb₂AlC(0001)", "family": "joints between two conductors", "design": {"substrate": "Nb2AlC", "film": "Bi3Se4", "fit": 1}, "method": "One abrupt interface between two stoichiometric slabs in vacuum, at 0 K, with the film strained to the substrate. Indices are on the axes of each space group's standard setting. Each crystal was relaxed beforehand in r²SCAN+rVV10 in VASP. The learned potential PET-MAD ranked its faces and endings, and with D3 chose the arrangement, and but for magnetic metals and some other magnets set the film's thinning and inner displacements and each slab's far face, which DFT holds as they are. r²SCAN+rVV10 in our DFT code (PAW, 480 eV, dipole correction) relaxed up to 6 Å on each side of the interface, and the same atoms of each slab alone, for up to three pairs of endings. The values are those of the pair with the highest work of separation less the cost of its two cuts, which is the potential's less what the bare slabs gain in DFT.", "check_against_measurements": {"summary": "The works were compared with published values for 30 pairs. The 6 pairs of solid elements, whose values rest on estimated surface energies, were 0.27 J/m² off (root mean square), but the 24 of a metal on a carbide, nitride or boride, mostly measured as liquid drops and then raised by 28% (the median by which the solid metals' calculated surface energies exceed their liquids' measured surface tensions), were 1.3 J/m² too high on average, and their differences hardly beat predicting none (1.15 against 1.26 J/m²). The work functions of 41 faces, nearly all of elements, were 0.31 eV off, and 0.11 eV too low on average. Works between other compounds, and the distance, are unchecked. About a fifth of the library was added after this comparison: most of its magnets, ordered alloys and semimetals, every crystal of over 24 atoms, and those with Pr, Nd or a noble gas.", "properties": {"work of separation": {"bar": "missed, with an error in a change of 1.18 J/m², against a bar of 0.45 and 1.44 for predicting no change", "least_change_taken_as_resolved": "1.45 J/m²"}, "contact potential": {"bar": "missed, with an error in a change of 0.41 eV, against a bar of 0.30 and 0.82 for predicting no change", "least_change_taken_as_resolved": "0.45 eV"}}}, "warnings": ["Nothing tests how far the two crystals would react in time, or whether this interface could be grown. Other faces, endings or oxygen contents can give very different values."], "caution": "Some of these results are doubtful; see the notes after them.", "substrate": {"formula": "Nb2AlC", "space_group": "P6_3/mmc", "lattice_lengths_A": [3.097, 3.097, 13.922], "face": "(0001)", "cells_in_the_ending": 1, "outer_planes_before_relaxing": "Al, Nb at 2.2 Å", "on_the_relaxed_bare_face": "each element's outermost atom lies at a depth of 0.0 Å for Al, 2.2 Å for Nb and 3.5 Å for C", "bare_work_function_eV": 4.21}, "film": {"formula": "Bi3Se4", "space_group": "R-3m", "lattice_lengths_A": [4.327, 4.327, 37.874], "face": "(0001)", "cells_in_the_ending": 1, "outer_planes_before_relaxing": "Se, Bi at 1.4 Å", "on_the_relaxed_bare_face": "each element's outermost atom lies at a depth of 0.0 Å for Se and 1.4 Å for Bi", "note": "The lattice lengths are the unstrained crystal's, and the bare levels the strained film's.", "bare_work_function_eV": 4.46}, "fit": "7 cells of Bi₃Se₄(0001) on 13 of Nb₂AlC(0001), with [5-4-10] along [7-5-20], in 108.0 Å² and 153 atoms; the film is strained by −2.5% and −2.5% in the plane and +4.1% along its normal", "values": {"work_of_separation_J_per_m2": 1.97, "shortest_distance_across_A": 2.36, "contact_potential_eV": 0.25}, "standard_errors": {}, "definitions": {"work_of_separation_J_per_m2": "The energy to part the interface into two relaxed slabs, with the film still strained.", "shortest_distance_across_A": "The shortest distance between an atom of the substrate and one of the film.", "contact_potential_eV": "The film's work function less the substrate's, on the bare faces that join."}, "search": ["the learned potential PET-MAD, with D3's dispersion, relaxed 32 placings of 2 pairs of endings, and has a work of separation of 1.78 J/m² for this one", "Nb₂AlC ends, before relaxing and in one cell of its face, in Al, Nb at 2.2 Å", "Bi₃Se₄ ends, before relaxing and in one cell of its face, in Se, Bi at 1.4 Å"], "other_endings": [], "bonding": "shortest distance across 2.36 Å (Se–Al, the film's atom first); contacts within 1.17 times their covalent radii and 0.7 Å of both atoms' shortest: Se–Al 18.5 per nm² at 2.36–2.67 Å, Bi–Al 0.9 per nm² at 3.07 Å", "structure": {"cell_A": [[-3.097, 10.727, 0.0], [-7.741, -8.045, 0.0], [0.0, 0.0, 40.32]], "symbols": "Nb C Nb Al Nb C Nb Al Nb C Nb Al Nb C Nb Al Nb C Nb Al Nb C Nb Al Nb C Nb Al Nb C Nb Al Nb C Nb Al Nb C Nb Al Nb C Nb Al Nb C Nb Al Nb C Nb Al Nb C Nb Al Nb C Nb Al Nb C Nb Al Nb C Nb Al Nb C Nb Al Nb C Nb Al Nb C Nb Al Nb C Nb Al Nb C Nb Al Nb C Nb Al Nb C Nb Al Nb C Nb Al Nb C Nb Al Se Bi Se Bi Se Bi Se Se Bi Se Bi Se Bi Se Se Bi Se Bi Se Bi Se Se Bi Se Bi Se Bi Se Se Bi Se Bi Se Bi Se Se Bi Se Bi Se Bi Se Se Bi Se Bi Se Bi Se", "substrate_atoms": 104, "positions_from_the_learned_potential_A": [[-6.19, -3.58, 7.39], [-6.19, -5.37, 8.56], [-4.64, -4.47, 9.81], [-6.19, -3.58, 12.05], [-4.65, -4.48, 14.29], [-6.18, -5.38, 15.55], [-6.18, -3.57, 16.75], [-4.76, -4.31, 19.1], [-7.74, -0.9, 7.39], [-7.74, -2.68, 8.56], [-6.19, -1.79, 9.81], [-7.74, -0.89, 12.05], [-6.19, -1.79, 14.28], [-7.73, -2.68, 15.51], [-7.76, -0.9, 16.76], [-6.21, -1.6, 18.89], [-9.29, 1.79, 7.39], [-9.29, -0.0, 8.56], [-7.74, 0.89, 9.81], [-9.29, 1.79, 12.05], [-7.74, 0.91, 14.28], [-9.29, 0.0, 15.51], [-9.29, 1.78, 16.75], [-7.7, 0.8, 18.97], [-4.64, -0.9, 7.39], [-4.64, -2.68, 8.56], [-3.09, -1.79, 9.81], [-4.64, -0.89, 12.05], [-3.1, -1.79, 14.28], [-4.63, -2.69, 15.53], [-4.65, -0.88, 16.76], [-3.18, -1.56, 18.95], [-6.19, 1.79, 7.39], [-6.19, -0.0, 8.56], [-4.64, 0.89, 9.81], [-6.19, 1.79, 12.05], [-4.65, 0.9, 14.28], [-6.21, 0.0, 15.51], [-6.2, 1.79, 16.77], [-4.7, 0.96, 18.98], [-7.74, 4.47, 7.39], [-7.74, 2.68, 8.56], [-6.19, 3.57, 9.81], [-7.74, 4.47, 12.05], [-6.2, 3.58, 14.29], [-7.74, 2.7, 15.54], [-7.73, 4.47, 16.8], [-5.88, 3.45, 18.92], [-3.09, 1.79, 7.39], [-3.09, -0.0, 8.56], [-1.54, 0.89, 9.81], [-3.1, 1.79, 12.05], [-1.55, 0.89, 14.28], [-3.1, 0.01, 15.52], [-3.09, 1.79, 16.77], [-1.83, 0.8, 18.98], [-4.64, 4.47, 7.39], [-4.64, 2.68, 8.56], [-3.09, 3.57, 9.81], [-4.64, 4.47, 12.05], [-3.1, 3.57, 14.27], [-4.65, 2.68, 15.52], [-4.63, 4.48, 16.76], [-3.02, 3.53, 18.92], [-6.19, 7.15, 7.39], [-6.19, 5.36, 8.56], [-4.64, 6.26, 9.81], [-6.19, 7.15, 12.05], [-4.66, 6.25, 14.28], [-6.21, 5.37, 15.55], [-6.19, 7.16, 16.77], [-4.28, 6.02, 18.98], [-7.74, -6.26, 7.39], [-10.84, 2.68, 8.56], [-9.29, 3.57, 9.81], [-7.74, -6.26, 12.05], [-9.28, 3.58, 14.29], [-0.0, 0.01, 15.53], [-7.73, -6.27, 16.76], [-9.44, 3.25, 19.12], [-1.55, 4.47, 7.39], [-1.55, 2.68, 8.56], [-7.74, -4.47, 9.81], [-1.55, 4.47, 12.05], [-7.73, -4.48, 14.28], [-1.53, 2.67, 15.52], [-1.54, 4.47, 16.73], [-7.76, -4.28, 18.94], [-3.09, 7.15, 7.39], [-3.09, 5.36, 8.56], [-9.29, -1.79, 9.81], [-3.1, 7.15, 12.05], [-9.28, -1.79, 14.27], [-3.09, 5.36, 15.5], [-3.1, 7.14, 16.75], [-9.27, -1.77, 18.89], [-1.55, -0.9, 7.39], [-4.64, 8.04, 8.56], [-3.09, 8.94, 9.81], [-1.55, -0.89, 12.05], [-3.11, 8.95, 14.28], [-4.66, 8.05, 15.52], [-1.56, -0.88, 16.78], [-3.32, 8.77, 18.85], [-4.27, 7.88, 32.93], [-1.39, -0.42, 31.46], [-3.38, -1.83, 29.41], [-3.6, 0.6, 27.71], [-1.39, -0.41, 26.14], [-6.11, 7.52, 23.35], [-3.4, 0.05, 20.84], [-6.04, 4.05, 32.93], [-6.25, 6.47, 31.46], [-8.25, 5.07, 29.41], [-5.37, -3.23, 27.71], [-6.26, 6.51, 26.14], [-7.68, 3.44, 23.39], [-6.33, -3.09, 20.77], [-1.83, 4.43, 32.93], [-2.05, 6.85, 31.46], [-4.04, 5.45, 29.41], [-4.26, 7.88, 27.71], [-2.04, 6.85, 26.17], [-4.58, 3.15, 23.21], [-5.84, 7.26, 20.43], [-7.81, 0.22, 32.93], [-8.02, 2.64, 31.46], [-10.02, 1.24, 29.41], [-7.14, -7.07, 27.71], [-8.01, 2.64, 26.16], [-3.41, 9.37, 23.4], [-8.02, -6.2, 20.53], [-3.6, 0.6, 32.93], [-3.82, 3.02, 31.46], [-5.81, 1.62, 29.41], [-6.03, 4.04, 27.71], [-3.87, 3.0, 26.09], [-6.31, 0.94, 22.13], [-7.6, 4.26, 20.44], [-7.14, -7.06, 32.93], [-7.36, -4.64, 31.46], [-1.61, 2.0, 29.41], [-1.83, 4.43, 27.71], [-7.35, -4.63, 26.16], [-0.64, 1.59, 23.33], [-2.66, 5.13, 20.8], [-5.37, -3.23, 32.93], [-5.59, -0.81, 31.46], [-7.58, -2.21, 29.41], [-7.8, 0.21, 27.71], [-5.57, -0.8, 26.17], [-5.83, -1.97, 23.49], [-9.66, 1.14, 20.76]], "relaxed_positions_A": [[-6.19, -3.58, 7.39], [-6.19, -5.37, 8.56], [-4.64, -4.47, 9.81], [-6.19, -3.58, 12.05], [-4.64, -4.49, 14.29], [-6.18, -5.38, 15.54], [-6.18, -3.58, 16.74], [-4.86, -4.26, 19.05], [-7.74, -0.9, 7.39], [-7.74, -2.68, 8.56], [-6.19, -1.79, 9.81], [-7.74, -0.89, 12.05], [-6.18, -1.79, 14.27], [-7.73, -2.68, 15.5], [-7.74, -0.9, 16.76], [-6.22, -1.65, 18.89], [-9.29, 1.79, 7.39], [-9.29, -0.0, 8.56], [-7.74, 0.89, 9.81], [-9.29, 1.79, 12.05], [-7.74, 0.9, 14.29], [-9.29, -0.01, 15.52], [-9.28, 1.76, 16.8], [-7.68, 0.82, 19.04], [-4.64, -0.9, 7.39], [-4.64, -2.68, 8.56], [-3.09, -1.79, 9.81], [-4.64, -0.89, 12.05], [-3.09, -1.79, 14.28], [-4.63, -2.69, 15.52], [-4.64, -0.9, 16.78], [-3.13, -1.5, 18.98], [-6.19, 1.79, 7.39], [-6.19, -0.0, 8.56], [-4.64, 0.89, 9.81], [-6.19, 1.79, 12.05], [-4.64, 0.89, 14.28], [-6.19, -0.0, 15.53], [-6.19, 1.79, 16.8], [-4.69, 0.9, 19.0], [-7.74, 4.47, 7.39], [-7.74, 2.68, 8.56], [-6.19, 3.57, 9.81], [-7.74, 4.47, 12.05], [-6.19, 3.57, 14.3], [-7.74, 2.68, 15.57], [-7.73, 4.47, 16.81], [-5.79, 3.4, 19.09], [-3.09, 1.79, 7.39], [-3.09, -0.0, 8.56], [-1.54, 0.89, 9.81], [-3.1, 1.79, 12.05], [-1.54, 0.88, 14.28], [-3.1, 0.01, 15.53], [-3.1, 1.8, 16.8], [-1.82, 0.88, 19.04], [-4.64, 4.47, 7.39], [-4.64, 2.68, 8.56], [-3.09, 3.57, 9.81], [-4.64, 4.47, 12.05], [-3.09, 3.56, 14.28], [-4.64, 2.68, 15.54], [-4.63, 4.46, 16.79], [-2.95, 3.61, 18.97], [-6.19, 7.15, 7.39], [-6.19, 5.36, 8.56], [-4.64, 6.26, 9.81], [-6.19, 7.15, 12.05], [-4.66, 6.24, 14.29], [-6.2, 5.35, 15.56], [-6.18, 7.15, 16.77], [-4.27, 6.02, 19.01], [-7.74, -6.26, 7.39], [-10.84, 2.68, 8.56], [-9.29, 3.57, 9.81], [-7.74, -6.26, 12.05], [-9.28, 3.56, 14.29], [0.01, -0.01, 15.54], [-7.73, -6.27, 16.76], [-9.71, 3.24, 19.12], [-1.55, 4.47, 7.39], [-1.55, 2.68, 8.56], [-7.74, -4.47, 9.81], [-1.55, 4.47, 12.05], [-7.73, -4.49, 14.27], [-1.54, 2.67, 15.53], [-1.53, 4.46, 16.74], [-7.75, -4.38, 18.92], [-3.09, 7.15, 7.39], [-3.09, 5.36, 8.56], [-9.29, -1.79, 9.81], [-3.1, 7.15, 12.05], [-9.28, -1.79, 14.27], [-3.09, 5.35, 15.5], [-3.1, 7.13, 16.75], [-9.24, -1.82, 18.9], [-1.55, -0.9, 7.39], [-4.64, 8.04, 8.56], [-3.09, 8.94, 9.81], [-1.55, -0.89, 12.05], [-3.1, 8.93, 14.29], [-4.65, 8.05, 15.53], [-1.56, -0.88, 16.8], [-3.26, 8.77, 18.86], [-4.23, 8.06, 32.89], [-1.36, -0.25, 31.42], [-3.35, -1.65, 29.37], [-3.57, 0.77, 27.67], [-1.38, -0.22, 26.15], [-6.37, 7.39, 23.25], [-3.44, 0.02, 20.89], [-6.0, 4.22, 32.89], [-6.22, 6.65, 31.42], [-8.21, 5.25, 29.37], [-5.34, -3.06, 27.67], [-6.23, 6.67, 26.09], [-7.31, 4.41, 23.12], [-6.4, -3.11, 20.77], [-1.8, 4.61, 32.89], [-2.02, 7.03, 31.42], [-4.01, 5.63, 29.37], [-4.23, 8.05, 27.67], [-2.02, 7.05, 26.12], [-4.87, 2.82, 22.07], [-5.93, 7.22, 20.34], [-7.77, 0.39, 32.89], [-7.99, 2.82, 31.42], [-9.98, 1.42, 29.37], [-7.11, -6.89, 27.67], [-7.97, 2.82, 26.09], [-3.57, 9.47, 23.43], [-8.18, -6.09, 20.71], [-3.57, 0.78, 32.89], [-3.79, 3.2, 31.42], [-5.78, 1.8, 29.37], [-6.0, 4.22, 27.67], [-3.78, 3.19, 26.11], [-7.02, 0.66, 22.03], [-7.79, 4.31, 20.23], [-7.11, -6.89, 32.89], [-7.33, -4.46, 31.42], [-1.58, 2.18, 29.37], [-1.8, 4.61, 27.67], [-7.31, -4.49, 26.09], [-1.14, 1.57, 23.43], [-2.66, 5.29, 20.85], [-5.34, -3.05, 32.89], [-5.56, -0.63, 31.42], [-7.55, -2.03, 29.37], [-7.77, 0.39, 27.67], [-5.53, -0.65, 26.08], [-6.12, -1.96, 23.39], [-10.08, 1.33, 20.95]], "largest_force_eV_per_A": 0.054}, "notes_on_the_results": {"warnings": ["The joined cell has rearranged, moving an atom of Bi in Bi₃Se₄ by 3.5 Å, and another search could end elsewhere.", "The crystals have begun to react or mix, and the values include that. These atoms have lost at least half of their shortest bonds to their own crystal, and are bonded to the other: 6 Se of Bi₃Se₄ (from Bi to Al) and 1 Bi of Bi₃Se₄ (from Se to Al)."]}, "run_times": ["structure search with the learned potential PET-MAD and D3 (153 atoms): 267 s on 16 vCPUs (AMD EPYC).", "r²SCAN+rVV10 relaxation of a slab in our DFT code, 3 runs (49 to 153 atoms): 98 to 857 s each on 16 vCPUs (Intel Xeon).", "r²SCAN+rVV10 single point of a slab in our DFT code (153 atoms): 245 s on 60 vCPUs (AMD EPYC).", "r²SCAN+rVV10 single point of a slab in our DFT code, 2 runs (49 to 104 atoms): 130 to 184 s each on 16 vCPUs (Intel Xeon)."]}